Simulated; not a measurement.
{"formula": "CsAmTe4", "space_group": "P4/nbm", "property": "band gap", "method": {"name": "HSE06, without phonons or spin–orbit coupling", "program": "our DFT code", "known_error": "We have no test on such magnets, and in our tests on four magnetic dioxides of actinides HSE06 missed the measured gap by 0.3 eV on average."}, "notes": ["Whether the gap is direct is judged in the zone of the magnetic cell, which is twice as large as the crystal's primitive cell and folds its bands.", "With americium this gap may depend on the code: in our one test, of its diiodide, VASP's was 0.4 eV narrower than our DFT code's.", "HSE06 with spin–orbit coupling isn't set up here for magnets.", "Spin–orbit coupling, which is left out, splits a partly filled f shell, and may change this gap markedly.", "The remaining notes are on the crystal's structure and ground state.", "Nearly all the compounds of Am from which the hull is built are copies of like elements' compounds, so a missing competing phase is likelier than usual.", "A partly filled 5f shell has several states in r²SCAN, and a calculation can end in one that is up to 0.1 eV per atom above the lowest, with another gap and another ranking of the magnetic orders. In our tests, r²SCAN's volumes for metals with moments on americium ran from 4 to 15% too large. In our tests against measurement, r²SCAN bound trivalent americium too weakly, by about 0.8 eV for each Am atom, and tetravalent by 0.4. So it can make americium divalent where it really isn't.", "The ground state's moments on americium are the spins alone, without the orbital moments that spin–orbit coupling brings. In trivalent americium, the usual kind, the orbital moment cancels the spin, so americium may really have no moment.", "DFT can miss strong correlation in the 5f bands of americium, so the real states at the Fermi level may be quite different.", "r²SCAN+rVV10 can give a metal moments that are too large, or that the real one lacks, and can choose the wrong order."], "caution": "The crystal's structure or ground state is in some doubt; see the notes after the results.", "values": {"band_gap_eV": 0.25, "gap_type": "indirect", "least_direct_gap_eV": 0.3, "band_gap_with_spin_orbit_eV": null}, "structure": {"origin_choice": 2, "cell": {"a": 6.842, "c": 9.683}, "sites": [["Cs", "2a", 0.25, 0.25, 0], ["Am", "2b", 0.25, 0.25, 0.5], ["Te", "8m", 0.1058, 0.8942, 0.2986]], "relaxed_in": "r²SCAN+rVV10", "starting_structure": "a guess, made by putting other elements into another crystal's structure, with its cell estimated from like compounds, by learned potentials and a fit to DFT's volumes"}, "ground_state": {"method": "r²SCAN+rVV10", "program": "our DFT code", "energy_above_hull_meV_per_atom": 9, "band_gap_eV": 0.0, "band_gap_with_spin_orbit_eV": 0.0, "magnetic_order": "antiferromagnetic", "kind_of_order_is_decided_in_this_method": false}, "notes_on_the_results": {"notes": ["The remaining notes are on the crystal's structure and ground state.", "The magnetic order is undecided, since the lowest states are too close to rank with confidence.", "In its magnetic order, a distortion strains the crystal by up to 0.2%, which is averaged out in the structure that is given.", "Spin–orbit coupling takes the ground state's density of states at the Fermi level from 0.48 to 0.88 per eV per atom. So large a change may come from a sharp peak, and is then unreliable."]}, "run_times": {"this_property": ["Our DFT code, HSE06 single point with band energies, 3 runs (24 atoms, 8 k-points, spin-polarised): from 15 min (bands at 4 k-points) to 26 min (bands at 7 k-points) on 32 vCPUs (Intel Xeon), summing to 63 min.", "Our DFT code, PBEsol+U single point, 2 runs (24 atoms, 4 k-points, spin-polarised): 43 to 83 s each on 4 vCPUs (Intel Xeon).", "Our DFT code, PBEsol+U search for the lowest filling of the orbitals (24 atoms, 4 k-points, spin-polarised, light settings): 75 s on 4 vCPUs (Intel Xeon).", "Together these used 34 vCPU-hours."]}}